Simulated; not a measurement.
{"formula": "LiNiO2", "space_group": "P2_1/c", "property": "band gap", "method": {"name": "HSE06, without phonons or spin–orbit coupling", "program": "dft", "known_error": "In our tests on 44 magnetic insulators of 3d metals, HSE06 missed the measured gap, mostly an edge of absorption, by 0.7 eV on average, and was usually too wide."}, "notes": ["Whether the gap is direct is judged in the zone of the magnetic cell, which is twice as large as the crystal's primitive cell and folds its bands.", "The remaining notes are on the crystal's structure and ground state.", "r²SCAN+U can choose the wrong magnetic order, or give one to a crystal that really has none."], "structure": {"cell": {"a": 4.926, "b": 2.919, "c": 4.887, "beta": 107.5}, "sites": [["Li", "2a", 0, 0, 0], ["Ni", "2d", 0.5, 0, 0.5], ["O", "4e", 0.2758, 0.0506, 0.753]], "relaxed_in": "r²SCAN+U (U = 2.4 eV on Ni)", "starting_structure": "a calculated one from the Open Quantum Materials Database"}, "values": {"band_gap_eV": 2.17, "gap_type": "indirect", "least_direct_gap_eV": 2.62, "sizes_of_the_largest_moments_within_atomic_spheres_μB": {"Ni": 0.9, "O": 0.12}}, "measured": ["Measured on LiNiO2 (R-3m): band gap 0.4 eV (powder)."], "ground_state": {"method": "r²SCAN+U", "program": "dft", "energy_above_hull_meV_per_atom": 4, "band_gap_eV": 0.64, "magnetic_order": "antiferromagnetic"}, "run_times": {"this_property": ["HSE06 single point with band energies (16 atoms, 60 k-points, bands at 10 k-points, spin-polarised): 58 s on 16 vCPUs (Intel Xeon)."]}}